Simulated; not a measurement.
{"formula": "U2Co3Al", "space_group": "P6_3/mmc", "property": "orbital make-up of the electronic states", "method": {"name": "r²SCAN, with Löwdin's projections of the states", "program": "our DFT code", "known_error": "In our tests on 61 crystals, our DFT code and VASP agreed within 0.05 eV on a centre and 1 point on a share nine times in ten, but another choice of orbitals often changes a share by 10 to 60% of itself, and typically moves a centre by 0.1 eV, or by 0.3 for an early metal's d and 0.7 for a metal's p."}, "notes": ["Our DFT code projects the states on free atoms' orbitals, made orthogonal by Löwdin's method, and our own script averages over energy, so counts and shares are approximate.", "A shell's centre is the mean energy of the middle 80% of its filled states, over all its element's atoms, and its marks are the means around their 10% and 90% points. Its count includes its share of the bonds, so a formally empty shell has one too.", "Energies are from the Fermi level, and states are counted down to −12 eV, or −17 for U 6d and Al 3p. A shell may have gaps between its marks, so its centre is a mean and needn't be a level. Weight in a distant band can pull a mark far out, and the centre too.", "In reality the 5f states of U are much changed by spin–orbit coupling and by correlation, which are left out, so their figures are only a rough guide.", "Densities of states are of both spins, and are converged to about 5%, except beside narrow peaks and in dips. Those at the Fermi level are averaged over about 0.1 eV, so beside a steep edge they take in its tail.", "The rest of the states lies in shells that aren't named, such as most elements' outer s, or in no orbital, as between the atoms. Most metals' empty p shells aren't projected on, so their neighbours' counts and shares take in part of that weight.", "The d shell of U is wide enough to take in part of the neighbours' states, so its weight in the filled states and at the Fermi level can be too high.", "The remaining notes are on the crystal's structure and ground state.", "r²SCAN puts the magnetic metals Cr, Fe and Co too low in energy beside many of their compounds, so one that has been made can seem unstable, most of all where that element is among its competing phases.", "A partly filled 5f shell has several states in r²SCAN, and a calculation can end in one that is up to 0.1 eV per atom above the lowest, with another gap and another ranking of the magnetic orders. In our tests, r²SCAN's volumes for metals with moments on uranium ran from 4% too small to 7% too large.", "DFT can miss strong correlation in the 5f bands of uranium, so the real states at the Fermi level may be quite different.", "r²SCAN can give a metal moments that are too large, or that the real one lacks, and can choose the wrong order."], "caution": "The crystal's structure or ground state is in some doubt; see the notes after the results.", "values": {"filled_shells": {"U 6d": {"electrons_per_atom": 3.2, "centre_eV": -2.84, "lower_mark_eV": -5.3, "upper_mark_eV": -0.8}, "U 5f": {"electrons_per_atom": 2.9, "centre_eV": -1.12, "lower_mark_eV": -2.8, "upper_mark_eV": -0.2}, "Co 3d": {"electrons_per_atom": 7.8, "centre_eV": -1.94, "lower_mark_eV": -3.4, "upper_mark_eV": -0.7}, "Al 3p": {"electrons_per_atom": 2.0, "centre_eV": -3.0, "lower_mark_eV": -5.5, "upper_mark_eV": -0.6}}, "states_at_the_fermi_level_per_eV_per_atom": 1.01, "mean_states_per_eV_per_atom_in_ranges_from_the_fermi_level": {"−1.5 to 0 eV": 1.55, "−0.3 to 0 eV": 1.17, "0 to 0.3 eV": 0.99, "0 to 1.5 eV": 1.86}, "shares_at_the_fermi_level_percent": {"U 5f": 47, "Co 3d": 33, "U 6d": 11, "Al 3p": 4, "the rest": 5}, "states_at_the_fermi_level_per_eV_per_atom_of_its_element": {"U 6d": 0.32, "U 5f": 1.43, "Co 3d": 0.67, "Al 3p": 0.24}}, "structure": {"cell": {"a": 5.203, "c": 7.462}, "sites": [["U", "4f", "1/3", "2/3", 0.073], ["Co", "6h", 0.828, 0.656, 0.25], ["Al", "2a", 0, 0, 0]], "relaxed_in": "r²SCAN", "starting_structure": "a calculated one from the Materials Project"}, "ground_state": {"method": "r²SCAN", "program": "our DFT code", "energy_above_hull_meV_per_atom": 51, "magnetic_order": "antiferromagnetic"}, "notes_on_the_results": {"notes": ["Within 1.5 eV of the Fermi level the density of states, per eV and atom and averaged over about 0.1 eV, is highest (2.66) at +1.05 eV. Within 1.5 eV of the Fermi level it is lowest (0.93) at +0.15 eV.", "The remaining notes are on the crystal's structure and ground state.", "The ground state's moments on uranium are the spins alone, without the orbital moments that spin–orbit coupling brings. The real moments on uranium, and their order, may be quite different, and in many such metals they vanish."]}, "run_times": {"this_property": ["Our DFT code, r²SCAN single point with density of states (24 atoms, 140 k-points, 936-point k-mesh for the density of states, spin-polarised): 5.4 min on 16 vCPUs (AMD EPYC)."]}}